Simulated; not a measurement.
{"formula": "K4Tb3HoS8", "space_group": "R-3m", "property": "refractive index and optical absorption", "method": {"name": "r²SCAN+rVV10 by independent particles, moved to HSE06's gap, without excitons, local fields, phonons or spin–orbit coupling", "program": "our DFT code", "known_error": "We have no test with 4f electrons held in the core, and in our tests on 54 other crystals with direct gaps over 1.2 eV, it missed the refractive index measured below the gap by 3% on average."}, "notes": ["The 4f electrons of Tb and Ho are held in the core, so every transition from or to them is missing, and the real crystal can absorb light below these onsets.", "The onsets share the error of HSE06's gap. In our tests on six semiconductors with 4f electrons in the core, HSE06's gap was narrower than the measured one, mostly an edge of absorption, by 0.35 eV on average and by up to 0.6.", "The remaining notes are on the crystal's structure and ground state.", "Tb and Ho are calculated as trivalent, with their 4f electrons held in the core, so those moments and levels are left out. Their PAW files are pslibrary's, regenerated with an added f projector that was set by agreement with VASP.", "The gap in r²SCAN+rVV10 is usually too narrow, but the 4f levels that are left out, above all Pr's and Tb's, can really lie inside a wide gap, and make the real one narrower still."], "structure": {"cell": {"a": 8.055, "c": 21.802}, "sites": [["K", "3a", 0, 0, 0], ["K", "9e", 0.5, 0, 0], ["Tb", "9d", 0.5, 0, 0.5], ["Ho", "3b", 0, 0, 0.5], ["S", "6c", 0, 0, 0.2351], ["S", "18h", 0.1656, 0.8344, 0.5681]], "relaxed_in": "r²SCAN+rVV10", "starting_structure": "a calculated one from the Alexandria database"}, "values": {"refractive_index_at_long_wavelengths": 2.16, "electronic_permittivity": 4.68, "refractive_index_at_589_nm": 2.27, "refractive_index_at_589_nm_by_polarisation": {"across c": 2.31, "along c": 2.18}, "birefringence_at_long_wavelengths": 0.106, "birefringence_at_589_nm": 0.133, "abbe_number": 15, "onset_of_direct_absorption_at_1_per_μm_eV": 3.85, "onset_above_band_gap_eV": 0.66, "onset_of_direct_absorption_at_10_per_μm_eV": 3.94, "direct_absorption_at_589_nm_per_μm": 0, "efficiency_of_an_ideal_solar_cell_0.5_μm_thick_by_direct_absorption_percent": 0.2}, "ground_state": {"method": "r²SCAN+rVV10", "program": "our DFT code", "energy_above_hull_meV_per_atom": 0, "magnetic_order_without_4f_moments": "none"}, "notes_on_the_results": {"notes": ["Every transition is moved up by 0.60 eV, which makes the least direct gap 3.20 eV, as in HSE06. That is also its band gap. The calculated cell is nearly 4 copies of a smaller one, whose bands it folds together, so the least direct gap here may be an indirect gap of that smaller cell.", "The transition across r²SCAN+rVV10's least direct gap, at Γ in this cell's folded zone, is forbidden or nearly so: its Kane energy 2|p|²/m is under 0.01 eV. The first transition at that point whose mean Kane energy is 1 eV or more lies 0.68 eV higher.", "Direct absorption that is under 1 per μm, but can still matter in a thick piece, begins at the least direct gap of 3.20 eV.", "The polarisations' onsets lie close together: their spread, from where one reaches 1 per μm to where all do, is 0.05 eV.", "Up to 10 eV, the mean ε₂, smoothed by 0.1 eV, has peaks of 7.3 at 4.6 eV, 7.7 at 7.2 eV and 7.5 at 8.3 eV.", "Sunlight (AM1.5G) offers 1.1 mA/cm² above the band gap of 3.20 eV, of which a film 500 nm thick on a mirror, with no reflection at its front, absorbs 0.1. With only the radiative loss of a perfect absorber with that gap, a film's efficiency would be 0.2%."]}, "run_times": {"this_property": ["Our DFT code, HSE06 single point with band energies (16 atoms, 3×3×3 k-mesh, bands at 3 k-points): 2.5 min on 16 vCPUs (Intel Xeon).", "Our DFT code, r²SCAN+rVV10 single point with independent-particle optics (16 atoms, 50 k-points, 159 bands, k·p interpolation between the k-points): 2.9 min on 4 vCPUs (Intel Xeon).", "Our DFT code, r²SCAN+rVV10 single point with independent-particle optics (16 atoms, 50 k-points, 1 k-point for the optics, 53 empty bands): 74 s on 4 vCPUs (Intel Xeon).", "Together these used 56 vCPU-minutes."]}}